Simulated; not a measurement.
{"formula": "NaLi3Pa4O12", "space_group": "Im-3", "property": "refractive index and optical absorption", "method": {"name": "r²SCAN by independent particles, moved to HSE06's gap, without excitons, local fields, phonons or spin–orbit coupling", "program": "dft", "known_error": "In our tests on 54 crystals with direct gaps over 1.2 eV, it missed the refractive index measured below the gap by 3% on average, while Abbe numbers were about a quarter too high, and absorption near the edge was often only half the measured."}, "notes": ["If p, d or f levels of Pa form a band edge, spin–orbit coupling mixes them, which can brighten a weak or forbidden transition, though not one that parity forbids. r²SCAN misplaces the f levels of Pa, so the transitions from or to them are unreliable.", "The onsets share the error of HSE06's gap. In our three tests on gaps that end in an empty f level, HSE06 without spin–orbit coupling lay 0 to 1.1 eV above the measured optical gap.", "The remaining notes are on the crystal's structure and ground state.", "Few compounds of Pa have been made, so a missing competing phase is likelier than usual.", "Where empty 5f levels set the gap, that in r²SCAN can be far narrower than a hybrid functional's, and we haven't tested it against measurement.", "With spin–orbit coupling a gap in r²SCAN is usually too narrow, so it needn't be nearer the real one than the gap without."], "caution": "Some of these results are doubtful; see the notes after them.", "structure": {"cell": {"a": 8.164}, "sites": [["Na", "2a", 0, 0, 0], ["Li", "6b", 0, 0.5, 0.5], ["Pa", "8c", 0.25, 0.25, 0.25], ["O", "24g", 0, 0.1761, 0.307]], "relaxed_in": "r²SCAN", "starting_structure": "a calculated one from the Alexandria database"}, "values": {"refractive_index_at_long_wavelengths": 1.97, "electronic_permittivity": 3.89, "refractive_index_at_589_nm": 2.01, "abbe_number": 36, "onset_of_direct_absorption_at_1_per_μm_eV": 5.37, "onset_above_band_gap_eV": 0.34, "onset_of_direct_absorption_at_10_per_μm_eV": 5.75, "direct_absorption_at_589_nm_per_μm": 0, "efficiency_of_an_ideal_solar_cell_0.5_μm_thick_by_direct_absorption_percent": 0.0}, "ground_state": {"method": "r²SCAN", "program": "dft", "energy_above_hull_meV_per_atom": 79, "magnetic_order": "none"}, "notes_on_the_results": {"notes": ["Every transition is moved up by 1.54 eV, which makes the least direct gap 5.03 eV, as in HSE06. That is also its band gap.", "The transition across r²SCAN's least direct gap, at H, is forbidden or nearly so: its Kane energy 2|p|²/m is under 0.01 eV. The first transition at that point whose mean Kane energy is 1 eV or more lies 1.29 eV higher.", "Direct absorption that is under 1 per μm, but can still matter in a thick piece, begins at the least direct gap of 5.03 eV.", "Up to 12 eV, the mean ε₂, smoothed by 0.1 eV, has peaks of 4.1 at 6.5 eV and 5.6 at 9.3 eV.", "Spin–orbit coupling, which is left out, narrows the least direct gap by 0.45 eV, and may move the onsets by as much."]}, "run_times": {"this_property": ["HSE06 single point with band energies (20 atoms, 3×3×3 k-mesh, bands at 3 k-points): 57 s on 16 vCPUs (Intel Xeon).", "r²SCAN single point with independent-particle optics (20 atoms, 4×4×4 k-mesh, 178 bands, k·p interpolation between the k-points): 36 s on 4 vCPUs (AMD EPYC).", "r²SCAN single point with independent-particle optics (20 atoms, 4×4×4 k-mesh, 1 k-point for the optics, 80 empty bands): 10 s on 4 vCPUs (AMD EPYC).", "Together these used 18 vCPU-minutes."]}}